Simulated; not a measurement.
{"series": "Wet etching by water, with no further water molecules: Si(SiH₃)–SiH₃, with OH or F on the centre", "what_changes": "the number of F groups on the centre", "about": "These values are gathered from the members' own records, and the series may have further members that aren't given here. A pair of members is compared in the methods that have both. The methods disagree on it if two put it in opposite orders, each by more than any stated margin, and it's otherwise too close to tell if one is within that margin. Signs are counted likewise. A percentage is null where the mean size is within the margin. Agreement between methods doesn't show that they're right.", "quantities": [{"quantity": "the free-energy barrier at 25 °C, in kJ/mol, as the largest rise from the separate reactants, their complex or an intermediate", "methods_and_checks": ["Each cluster is a free molecule, whose name gives the bond that breaks after a dash, or as atoms 1 and 2 of its SMILES, and one step's rate isn't a film's etch rate. The functionals' values are def2-TZVPD single points by PySCF 2.15.1, in SMD water unless another continuum is named, on B3LYP-D4's structures, which a learned potential proposed, and with B3LYP-D4's vibrations. Any CCSD(T) is Psi4 1.11's DLPNO, with MP2's correction to the basis limit and ωB97M-V's solvation. The separate reactants are the cluster alone, and the etchant with its waters, each at 1 mol/L but for water, which is pure. Every method's barrier is along the path whose top is the lowest found by ωB97M-V, though it may start from a minimum beside that path, and every method's highest free energy is on that same path, which needn't be the lowest by the other methods. These calculations missed their check against measurements. ωB97M-V's barriers are 13 kJ/mol (17%) off on average for molecules in water, and order 49 of 53 clearly different pairs rightly, but its differences are about as far off as the measured ones are large. Against films' etch rates it's 27 kJ/mol (30%) off for Si, Ge and their compounds, and 44 (54%) too low for metals' oxides. It orders only 24 of 35 clear pairs of films rightly, and wrongly makes nitride faster than silica in dilute HF, and Ge slower than Si in H₂O₂."], "members": [{"member": "Si(SiH₃)(OH)₂–SiH₃", "note": "Direct.", "ωB97M-V": 134.9, "PBE0-D3(BJ)": 137.6, "r²SCAN-D4": 135.0, "LC-ωPBE-D3(BJ)": 151.9, "CCSD(T)": 148.3, "ωB97M-V in C-PCM": 138.8}, {"member": "Si(SiH₃)F₂–SiH₃", "note": "Direct.", "ωB97M-V": 137.8, "PBE0-D3(BJ)": 137.9, "r²SCAN-D4": 132.1, "LC-ωPBE-D3(BJ)": 152.8, "CCSD(T)": 151.6, "ωB97M-V in C-PCM": 141.4}], "agreement": {"margin": 4.0, "all methods": {"on_each_member's_sign": {"agree": 2, "disagree": 0}, "on_each_pair's_order": {"agree": 0, "disagree": 0, "too_close_to_tell": 1}}, "PBE0-D3(BJ) against ωB97M-V": {"on_each_member's_sign": {"agree": 2, "disagree": 0}, "on_each_pair's_order": {"agree": 0, "disagree": 0, "too_close_to_tell": 1}, "mean_difference": 1.4, "mean_absolute_difference_as_percent_of_the_mean_size": 1.0, "mean_absolute_difference_in_changes_between_members_as_percent_of_their_mean_size": null}, "r²SCAN-D4 against ωB97M-V": {"on_each_member's_sign": {"agree": 2, "disagree": 0}, "on_each_pair's_order": {"agree": 0, "disagree": 0, "too_close_to_tell": 1}, "mean_difference": -2.8, "mean_absolute_difference_as_percent_of_the_mean_size": 2.1, "mean_absolute_difference_in_changes_between_members_as_percent_of_their_mean_size": null}, "LC-ωPBE-D3(BJ) against ωB97M-V": {"on_each_member's_sign": {"agree": 2, "disagree": 0}, "on_each_pair's_order": {"agree": 0, "disagree": 0, "too_close_to_tell": 1}, "mean_difference": 16.0, "mean_absolute_difference_as_percent_of_the_mean_size": 11.7, "mean_absolute_difference_in_changes_between_members_as_percent_of_their_mean_size": null}, "CCSD(T) against ωB97M-V": {"on_each_member's_sign": {"agree": 2, "disagree": 0}, "on_each_pair's_order": {"agree": 0, "disagree": 0, "too_close_to_tell": 1}, "mean_difference": 13.6, "mean_absolute_difference_as_percent_of_the_mean_size": 10.0, "mean_absolute_difference_in_changes_between_members_as_percent_of_their_mean_size": null}, "ωB97M-V in C-PCM against ωB97M-V": {"on_each_member's_sign": {"agree": 2, "disagree": 0}, "on_each_pair's_order": {"agree": 0, "disagree": 0, "too_close_to_tell": 1}, "mean_difference": 3.75, "mean_absolute_difference_as_percent_of_the_mean_size": 2.8, "mean_absolute_difference_in_changes_between_members_as_percent_of_their_mean_size": null}}}, {"quantity": "the path's highest free energy above the separate reactants at 25 °C, in kJ/mol", "methods_and_checks": ["Each cluster is a free molecule, whose name gives the bond that breaks after a dash, or as atoms 1 and 2 of its SMILES, and one step's rate isn't a film's etch rate. The functionals' values are def2-TZVPD single points by PySCF 2.15.1, in SMD water unless another continuum is named, on B3LYP-D4's structures, which a learned potential proposed, and with B3LYP-D4's vibrations. Any CCSD(T) is Psi4 1.11's DLPNO, with MP2's correction to the basis limit and ωB97M-V's solvation. The separate reactants are the cluster alone, and the etchant with its waters, each at 1 mol/L but for water, which is pure. Every method's barrier is along the path whose top is the lowest found by ωB97M-V, though it may start from a minimum beside that path, and every method's highest free energy is on that same path, which needn't be the lowest by the other methods. These calculations missed their check against measurements. ωB97M-V's barriers are 13 kJ/mol (17%) off on average for molecules in water, and order 49 of 53 clearly different pairs rightly, but its differences are about as far off as the measured ones are large. Against films' etch rates it's 27 kJ/mol (30%) off for Si, Ge and their compounds, and 44 (54%) too low for metals' oxides. It orders only 24 of 35 clear pairs of films rightly, and wrongly makes nitride faster than silica in dilute HF, and Ge slower than Si in H₂O₂."], "members": [{"member": "Si(SiH₃)(OH)₂–SiH₃", "ωB97M-V": 134.9, "PBE0-D3(BJ)": 137.6, "r²SCAN-D4": 135.0, "LC-ωPBE-D3(BJ)": 151.9, "CCSD(T)": 148.3, "ωB97M-V in C-PCM": 138.8}, {"member": "Si(SiH₃)F₂–SiH₃", "ωB97M-V": 137.8, "PBE0-D3(BJ)": 137.9, "r²SCAN-D4": 132.1, "LC-ωPBE-D3(BJ)": 152.8, "CCSD(T)": 151.6, "ωB97M-V in C-PCM": 141.4}], "agreement": {"margin": 4.0, "all methods": {"on_each_member's_sign": {"agree": 2, "disagree": 0}, "on_each_pair's_order": {"agree": 0, "disagree": 0, "too_close_to_tell": 1}}, "PBE0-D3(BJ) against ωB97M-V": {"on_each_member's_sign": {"agree": 2, "disagree": 0}, "on_each_pair's_order": {"agree": 0, "disagree": 0, "too_close_to_tell": 1}, "mean_difference": 1.4, "mean_absolute_difference_as_percent_of_the_mean_size": 1.0, "mean_absolute_difference_in_changes_between_members_as_percent_of_their_mean_size": null}, "r²SCAN-D4 against ωB97M-V": {"on_each_member's_sign": {"agree": 2, "disagree": 0}, "on_each_pair's_order": {"agree": 0, "disagree": 0, "too_close_to_tell": 1}, "mean_difference": -2.8, "mean_absolute_difference_as_percent_of_the_mean_size": 2.1, "mean_absolute_difference_in_changes_between_members_as_percent_of_their_mean_size": null}, "LC-ωPBE-D3(BJ) against ωB97M-V": {"on_each_member's_sign": {"agree": 2, "disagree": 0}, "on_each_pair's_order": {"agree": 0, "disagree": 0, "too_close_to_tell": 1}, "mean_difference": 16.0, "mean_absolute_difference_as_percent_of_the_mean_size": 11.7, "mean_absolute_difference_in_changes_between_members_as_percent_of_their_mean_size": null}, "CCSD(T) against ωB97M-V": {"on_each_member's_sign": {"agree": 2, "disagree": 0}, "on_each_pair's_order": {"agree": 0, "disagree": 0, "too_close_to_tell": 1}, "mean_difference": 13.6, "mean_absolute_difference_as_percent_of_the_mean_size": 10.0, "mean_absolute_difference_in_changes_between_members_as_percent_of_their_mean_size": null}, "ωB97M-V in C-PCM against ωB97M-V": {"on_each_member's_sign": {"agree": 2, "disagree": 0}, "on_each_pair's_order": {"agree": 0, "disagree": 0, "too_close_to_tell": 1}, "mean_difference": 3.75, "mean_absolute_difference_as_percent_of_the_mean_size": 2.8, "mean_absolute_difference_in_changes_between_members_as_percent_of_their_mean_size": null}}}, {"quantity": "the free energy of the whole reaction with the neutral reagent, between separate molecules with no explicit water at 25 °C, in kJ/mol", "methods_and_checks": ["Each cluster is a free molecule, whose name gives the bond that breaks after a dash, or as atoms 1 and 2 of its SMILES, and one step's rate isn't a film's etch rate. The functionals' values are def2-TZVPD single points by PySCF 2.15.1, in SMD water unless another continuum is named, on B3LYP-D4's structures, which a learned potential proposed, and with B3LYP-D4's vibrations. Any CCSD(T) is Psi4 1.11's DLPNO, with MP2's correction to the basis limit and ωB97M-V's solvation. The separate reactants are the cluster alone, and the etchant with its waters, each at 1 mol/L but for water, which is pure.", "Against eight measured equilibria, ωB97M-V's net reactions are 28 kJ/mol (109%) too favourable for the four in which HF replaces a borate's OH, and 6 (47%) off on average for the rest."], "members": [{"member": "Si(SiH₃)(OH)₂–SiH₃", "ωB97M-V": -127.6, "PBE0-D3(BJ)": -106.6, "r²SCAN-D4": -122.2, "LC-ωPBE-D3(BJ)": -113.1, "CCSD(T)": -122.5, "ωB97M-V in C-PCM": -131.7}, {"member": "Si(SiH₃)F₂–SiH₃", "ωB97M-V": -133.8, "PBE0-D3(BJ)": -112.8, "r²SCAN-D4": -127.5, "LC-ωPBE-D3(BJ)": -120.1, "CCSD(T)": -129.5, "ωB97M-V in C-PCM": -138.4}], "agreement": {"margin": 4.0, "all methods": {"on_each_member's_sign": {"agree": 2, "disagree": 0}, "on_each_pair's_order": {"agree": 1, "disagree": 0}}, "PBE0-D3(BJ) against ωB97M-V": {"on_each_member's_sign": {"agree": 2, "disagree": 0}, "on_each_pair's_order": {"agree": 1, "disagree": 0}, "mean_difference": 21.0, "mean_absolute_difference_as_percent_of_the_mean_size": 16.1, "mean_absolute_difference_in_changes_between_members_as_percent_of_their_mean_size": 0.0}, "r²SCAN-D4 against ωB97M-V": {"on_each_member's_sign": {"agree": 2, "disagree": 0}, "on_each_pair's_order": {"agree": 1, "disagree": 0}, "mean_difference": 5.85, "mean_absolute_difference_as_percent_of_the_mean_size": 4.5, "mean_absolute_difference_in_changes_between_members_as_percent_of_their_mean_size": 14.5}, "LC-ωPBE-D3(BJ) against ωB97M-V": {"on_each_member's_sign": {"agree": 2, "disagree": 0}, "on_each_pair's_order": {"agree": 1, "disagree": 0}, "mean_difference": 14.1, "mean_absolute_difference_as_percent_of_the_mean_size": 10.8, "mean_absolute_difference_in_changes_between_members_as_percent_of_their_mean_size": 12.9}, "CCSD(T) against ωB97M-V": {"on_each_member's_sign": {"agree": 2, "disagree": 0}, "on_each_pair's_order": {"agree": 1, "disagree": 0}, "mean_difference": 4.7, "mean_absolute_difference_as_percent_of_the_mean_size": 3.6, "mean_absolute_difference_in_changes_between_members_as_percent_of_their_mean_size": 12.9}, "ωB97M-V in C-PCM against ωB97M-V": {"on_each_member's_sign": {"agree": 2, "disagree": 0}, "on_each_pair's_order": {"agree": 1, "disagree": 0}, "mean_difference": -4.35, "mean_absolute_difference_as_percent_of_the_mean_size": 3.3, "mean_absolute_difference_in_changes_between_members_as_percent_of_their_mean_size": 8.1}}}]}